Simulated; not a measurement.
{"title": "The residual resistivity of RuAl (CsCl type) with Ar on sites of Ru, 6.1 for each 100 of all its sites, which is 12% of its Ru sites", "composition, at.%": {"Ru": 43.9, "Al": 50.0, "Ar": 6.1}, "the perfect crystal": "RuAl (CsCl type), Pm-3m (221)", "series": ["The residual resistivity of RuAl (CsCl type) with Ar on sites of Ru", "The residual resistivity of RuAl (CsCl type) with defects, about 6 for each 100 of all the crystal's sites", "The residual resistivity of aluminides with Ar on sites of the other element, about 6 for each 100 of all the crystal's sites"], "method": "The Kubo–Greenwood formula, summed by our own script on the levels and velocities of plane-wave PAW DFT in VASP 6.6.1, in r²SCAN, PBEsol and LDA, all on structures that PBEsol relaxed at 400 eV on 2×2×2 k-points. Each method has one self-consistent run on each cell, on 8 other inequivalent k-points, at 400 eV, with a Gaussian smearing of 0.1 eV and the PBE PAW datasets Al, Ar and Ru. The runs have no spin, and no moments were tried. A periodic cell conducts perfectly by itself, so each one's conductivity, as a mean over directions, was summed with an added scattering rate η of 0.1 to 0.5 eV (a Lorentzian's half width), and fitted to 1/(ρ + aη) + cη. The result is the cells' mean ρ, and the extrapolation is our own. The atoms are at rest, so it leaves out phonons, as well as grain boundaries, surfaces, spin–orbit coupling and localisation beyond the cell.", "structures found by": "Three supercells of different shapes each had 106 Ru and 106 Al sites. In each, 13 random Ru atoms were replaced by Ar. Each cell was shaken and relaxed on the learned potential PET-MAD, and PBEsol then relaxed its atoms and its cell. The disorder is frozen in, and wasn't annealed. We didn't calculate whether the crystal would hold so much, or would hold it in this form, so a real film may instead have other defects, clusters or a second phase.", "our tests": "We compared about 680 of our results with about 3 defects for each 100 sites, in PBEsol, with the dilute limit by another method and program, which they needn't match exactly. In hosts with ample carriers, about 530 defects with no spin gave a median of 0.99 times that limit, with four fifths between 0.78 and 1.22 times, and all between 0.3 and 2.5. Another 70 weak scatterers, whose limit is under 5 µΩ·cm, gave 0.8 to 2.3 times, and 34 that were run with spin 0.2 to 1.9. In semimetals and other hosts with few carriers, 46 gave 0.1 to 3.3 times. That leaves out the cases that we call unresolved and ten whose guests lay in another place, and no larger amount was compared. The functionals share these errors, so their spread is no bound on them.", "lab check": "This method narrowly passed its lab check on crystals. r²SCAN (or PBEsol, for three with moments) was off by a factor of 1.32 on average, where our limit for passing is 1.35, against the measured residual resistivities of 21 crystals with 2 to 26% of vacancies or solutes. It gave 0.6 to 1.3 times the measured value, but 3.5 times for one nitride whose perfect crystal is unstable. It put in the right order all ten pairs that differ only in amount, and whose measured values differ by over 20%. None had interstitials or exchanged atoms, and none was of NiAl, TiN, Ru, Mo, Rh or Ir.", "doubts": ["Some of these results are doubtful; see the notes after them."], "results": {"r²SCAN": {"the residual resistivity, in µΩ·cm": 146, "the same from each cell alone, µΩ·cm": [149, 166, 121], "the same from η of 0.2 to 0.6 eV, µΩ·cm": 146, "the same for the perfect crystal, which should give zero, µΩ·cm": 0.2, "states at the Fermi level, per eV and atom": 0.55, "the perfect crystal's states there": 0.78}, "PBEsol": {"the residual resistivity, in µΩ·cm": 130, "the same from each cell alone, µΩ·cm": [132, 145, 112], "the same from η of 0.2 to 0.6 eV, µΩ·cm": 131, "the same for the perfect crystal, which should give zero, µΩ·cm": 0.2, "states at the Fermi level, per eV and atom": 0.62, "the perfect crystal's states there": 0.81}, "LDA": {"the residual resistivity, in µΩ·cm": 129, "the same from each cell alone, µΩ·cm": [131, 144, 112], "the same from η of 0.2 to 0.6 eV, µΩ·cm": 130, "the same for the perfect crystal, which should give zero, µΩ·cm": 0.2, "states at the Fermi level, per eV and atom": 0.62, "the perfect crystal's states there": 0.81}}, "the methods' range, as % of their mean": 13, "the resistivity over the number of defects for each 100 of all the sites, µΩ·cm": {"r²SCAN": 24, "PBEsol": 21, "LDA": 21}, "the relaxed cells, in PBEsol": {"density, g/cm³": 7.17, "the perfect crystal's density, g/cm³": 8.06, "swelling over the perfect crystal with as many sites, % by volume (unsure by 0.5 points or more)": 5.8, "the largest principal strain of any cell against the perfect crystal, at equal volumes, % (unsure by up to 2 points)": 1.6, "rms move of the atoms from their sites, Å": 0.22, "shortest and typical distance from an atom of the first element to the nearest of the second, Å": {"Ar–Ar": [2.66, 3.24], "Ar–Ru": [2.43, 2.71], "Ar–Al": [2.39, 2.63], "Ru–Ru": [2.66, 2.95], "Ru–Al": [2.35, 2.49], "Al–Al": [2.53, 2.83]}}, "the first cell": {"vectors, Å": [[-0.029, -12.167, 6.103], [3.048, -6.072, -12.197], [15.077, 3.053, 3.0]], "atoms, Å": [["Al", 4.55, -10.5, -7.55], ["Al", 4.46, -16.9, -4.48], ["Al", 4.43, -13.5, -4.53], ["Al", 4.43, -13.56, -1.74], ["Al", 4.51, -10.58, -4.63], ["Al", 4.62, -10.71, -1.79], ["Al", 4.52, -10.77, 1.54], ["Al", 4.5, -10.83, 4.67], ["Al", 4.41, -7.66, -7.69], ["Al", 4.46, -7.64, -4.61], ["Al", 4.8, -7.49, -1.9], ["Al", 5.0, -7.84, 1.94], ["Al", 4.64, -7.49, 4.63], ["Al", 4.23, -4.63, -7.89], ["Al", 4.31, -4.62, -4.4], ["Al", 4.62, -4.53, -1.65], ["Al", 4.65, -4.45, 1.74], ["Al", 7.62, -10.58, -7.62], ["Al", 4.37, -13.63, 1.57], ["Al", 4.47, -1.57, -1.48], ["Al", 4.54, -1.59, 1.61], ["Al", 7.51, -16.75, -4.56], ["Al", 7.32, -13.83, -4.76], ["Al", 7.44, -13.71, -1.61], ["Al", 7.53, -10.45, -4.71], ["Al", 7.47, -10.54, -1.68], ["Al", 7.54, -10.66, 0.88], ["Al", 7.49, -10.72, 5.17], ["Al", 7.73, -7.71, -7.75], ["Al", 7.71, -7.66, -4.51], ["Al", 7.57, -7.57, -1.59], ["Al", 7.67, -7.46, 1.42], ["Al", 7.64, -7.47, 4.63], ["Al", 10.79, -13.8, -4.78], ["Al", 7.83, -4.45, -7.91], ["Al", 7.84, -4.45, -4.4], ["Al", 7.46, -4.62, -1.47], ["Al", 7.58, -4.55, 1.5], ["Al", 10.64, -10.57, -7.6], ["Al", 7.35, -13.68, 1.11], ["Al", 7.28, -1.6, -1.2], ["Al", 7.55, -1.55, 1.55], ["Al", 10.62, -7.57, -7.65], ["Al", 10.63, -4.58, -10.57], ["Al", 10.71, -13.84, -1.52], ["Al", 10.71, -10.44, -4.72], ["Al", 10.66, -10.46, -1.49], ["Al", 10.58, -10.57, 1.33], ["Al", 10.63, -10.66, 4.63], ["Al", 10.58, -7.59, -4.58], ["Al", 10.59, -7.56, -1.54], ["Al", 10.57, -7.46, 1.42], ["Al", 10.59, -7.44, 4.57], ["Al", 13.52, -13.53, -4.74], ["Al", 10.64, -4.57, -7.68], ["Al", 10.64, -4.59, -4.65], ["Al", 10.6, -4.62, -1.53], ["Al", 10.55, -4.56, 1.52], ["Al", 10.57, -4.53, 4.52], ["Al", 10.74, -1.48, -4.85], ["Al", 10.8, -1.44, -1.34], ["Al", 10.56, -1.59, 1.52], ["Al", 13.59, -7.6, -7.63], ["Al", 10.44, 1.4, 1.35], ["Al", 13.48, -13.5, -1.44], ["Al", 13.55, -10.57, -4.55], ["Al", 13.54, -10.6, -1.57], ["Al", 13.41, -10.76, 1.34], ["Al", 13.41, -10.79, 4.64], ["Al", 13.56, -7.55, -4.56], ["Al", 13.51, -7.51, -1.56], ["Al", 13.47, -7.41, 1.4], ["Al", 13.46, -7.45, 4.6], ["Al", 13.39, -7.69, 7.65], ["Al", 13.47, -4.76, -7.47], ["Al", 13.56, -4.58, -4.56], ["Al", 13.56, -4.52, -1.59], ["Al", 13.55, -4.52, 1.46], ["Al", 13.48, -4.48, 4.55], ["Al", 16.43, -10.45, -4.46], ["Al", 13.56, -1.45, -4.61], ["Al", 13.56, -1.51, -1.58], ["Al", 13.48, -1.67, 1.36], ["Al", 13.34, -1.62, 4.69], ["Al", 13.55, 1.57, 1.34], ["Al", 16.48, -4.58, -7.44], ["Al", 16.54, -13.61, -1.45], ["Al", 16.52, -10.58, -1.55], ["Al", 16.66, -10.73, 1.32], ["Al", 1.59, -13.78, 1.62], ["Al", 16.51, -7.56, -4.53], ["Al", 16.55, -7.52, -1.58], ["Al", 1.45, -10.58, -1.66], ["Al", 1.59, -10.66, 1.54], ["Al", 1.46, -11.25, 4.68], ["Al", 16.53, -4.54, -4.57], ["Al", 16.52, -4.52, -1.61], ["Al", 1.3, -7.55, -1.71], ["Al", 1.32, -7.6, 1.74], ["Al", 4.56, -13.09, -7.57], ["Al", 16.55, -1.49, -4.65], ["Al", 1.5, -4.58, -4.6], ["Al", 1.57, -4.65, -1.68], ["Al", 1.57, -4.6, 1.77], ["Al", 1.6, -1.63, -1.61], ["Al", 4.6, -7.58, -10.48], ["Ar", 3.27, -8.93, -0.15], ["Ar", 3.31, -6.3, 0.24], ["Ar", 5.43, -15.22, -6.55], ["Ar", 6.86, -9.78, 3.07], ["Ar", 6.25, -5.95, -6.21], ["Ar", 5.75, -3.32, -6.23], ["Ar", 9.22, -12.26, -3.29], ["Ar", 8.67, -12.03, 2.99], ["Ar", 9.14, -2.57, -2.95], ["Ar", 14.72, -15.3, -2.97], ["Ar", 14.85, -9.25, 2.93], ["Ar", 0.27, -9.17, 3.65], ["Ar", 14.98, -0.12, 3.09], ["Ru", 18.03, -8.98, -6.12], ["Ru", 17.99, -3.06, -9.13], ["Ru", 2.86, -15.23, -6.01], ["Ru", 3.03, -15.17, -3.16], ["Ru", 2.96, -12.13, -6.07], ["Ru", 2.92, -12.06, -3.06], ["Ru", 2.98, -12.24, -0.08], ["Ru", 3.01, -12.14, 3.06], ["Ru", 2.97, -9.15, -9.08], ["Ru", 2.98, -9.08, -6.1], ["Ru", 3.01, -9.07, -3.1], ["Ru", 3.27, -9.15, 3.06], ["Ru", 2.92, -6.17, -9.19], ["Ru", 2.98, -6.05, -6.13], ["Ru", 3.01, -6.16, -3.07], ["Ru", 3.11, -6.17, 3.06], ["Ru", 2.99, -3.06, -6.14], ["Ru", 3.04, -3.08, -3.03], ["Ru", 3.01, -3.15, 0.04], ["Ru", 2.98, -0.2, 0.11], ["Ru", 6.0, -15.22, -3.12], ["Ru", 6.12, -12.01, -6.07], ["Ru", 6.08, -12.18, -3.17], ["Ru", 5.9, -12.1, -0.11], ["Ru", 5.98, -12.39, 3.04], ["Ru", 6.06, -9.11, -9.11], ["Ru", 6.06, -9.0, -6.15], ["Ru", 6.06, -9.1, -3.19], ["Ru", 5.97, -9.02, -0.14], ["Ru", 5.98, -9.08, 6.17], ["Ru", 6.08, -6.06, -9.07], ["Ru", 6.13, -5.97, -3.19], ["Ru", 6.0, -6.11, 0.03], ["Ru", 6.13, -6.03, 3.09], ["Ru", 6.05, -2.98, -3.07], ["Ru", 5.94, -3.15, 0.06], ["Ru", 6.15, -3.03, 3.06], ["Ru", 5.94, -0.03, 0.09], ["Ru", 9.14, -15.12, -3.16], ["Ru", 9.12, -12.13, -6.09], ["Ru", 9.05, -12.21, -0.24], ["Ru", 9.1, -9.06, -6.13], ["Ru", 9.12, -9.12, -3.06], ["Ru", 9.05, -9.07, -0.06], ["Ru", 9.27, -8.98, 3.0], ["Ru", 9.14, -9.14, 5.98], ["Ru", 9.13, -6.1, -9.17], ["Ru", 9.09, -6.01, -6.13], ["Ru", 9.1, -6.09, -3.06], ["Ru", 9.05, -6.01, -0.08], ["Ru", 9.07, -6.03, 3.03], ["Ru", 9.08, -3.02, -6.2], ["Ru", 9.04, -3.04, 0.0], ["Ru", 9.07, -3.04, 3.05], ["Ru", 9.06, -0.13, 0.02], ["Ru", 12.14, -15.21, -3.1], ["Ru", 12.09, -12.05, -6.12], ["Ru", 12.08, -12.15, -3.1], ["Ru", 11.98, -12.1, -0.12], ["Ru", 12.01, -12.13, 3.0], ["Ru", 12.14, -9.05, -6.15], ["Ru", 12.07, -9.07, -3.06], ["Ru", 12.12, -9.04, 0.01], ["Ru", 11.93, -9.09, 2.98], ["Ru", 12.07, -9.07, 5.98], ["Ru", 12.16, -6.08, -9.16], ["Ru", 12.03, -6.13, -6.08], ["Ru", 12.04, -6.03, -3.08], ["Ru", 12.05, -6.01, -0.05], ["Ru", 12.1, -6.04, 3.02], ["Ru", 12.05, -6.0, 6.14], ["Ru", 12.17, -3.07, -6.14], ["Ru", 12.06, -2.96, -3.1], ["Ru", 12.03, -3.1, -0.06], ["Ru", 12.07, -3.01, 3.01], ["Ru", 12.09, 0.01, 0.11], ["Ru", 12.04, -0.04, 3.04], ["Ru", 15.06, -12.12, -3.07], ["Ru", 15.04, -12.12, -0.02], ["Ru", 15.07, -12.14, 3.0], ["Ru", 15.03, -9.13, -6.06], ["Ru", 15.01, -9.02, -3.01], ["Ru", 15.01, -9.08, -0.08], ["Ru", 15.02, -9.21, 6.04], ["Ru", 15.06, -6.08, -6.08], ["Ru", 15.04, -6.03, -3.06], ["Ru", 15.03, -6.06, -0.06], ["Ru", 15.1, -5.98, 3.05], ["Ru", 15.01, -3.0, -6.07], ["Ru", 15.05, -3.0, -3.11], ["Ru", 15.04, -2.98, -0.09], ["Ru", 15.08, -3.03, 3.04], ["Ru", 15.09, -0.02, -0.1]]}, "notes_on_the_results": {"doubts": ["In the relaxation up to 9 of a cell's atoms on sites moved by over 0.6 Å, so many of its defects may have changed their form, and the name says only how they began."]}, "run_times": ["relaxations with the learned potential PET-MAD, and not DFT, 4 runs (212 atoms): 27 to 65 s each on 4 vCPUs (AMD EPYC, Intel Xeon).", "PBEsol relaxation, in VASP, 6 runs (212 atoms): 563 to 6,295 s each on 32 vCPUs (AMD EPYC, Intel Xeon).", "r²SCAN single point with optical matrix elements, in VASP, 6 runs (212 atoms): 1,900 to 2,998 s each on 32 vCPUs (AMD EPYC).", "PBEsol single point with optical matrix elements, in VASP, 6 runs (212 atoms): 965 to 4,081 s each on 32 vCPUs (AMD EPYC, Intel Xeon).", "LDA single point with optical matrix elements, in VASP, 6 runs (212 atoms): 1,455 to 3,180 s each on 32 vCPUs (AMD EPYC, Intel Xeon)."]}